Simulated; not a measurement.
{"material": "GaN with Zn on 8.33% of the cation sites and Si on 8.33% of the cation sites, as a (0001) film at -2% biaxial strain", "series": ["GaN with 4 X on cation sites and 4 Si on cation sites, in a cell of 48 formula units, as a film at -2% strain: the element X changes", "GaN with 4 Zn on cation sites and 4 X on cation sites, in a cell of 48 formula units, as a film at -2% strain: the element X changes", "GaN with 4 Zn on cation sites and 4 Si on cation sites, in a cell of 48 formula units, as a film: the strain changes", "GaN with n Zn on cation sites and n Si on cation sites, in a cell of 48 formula units, as a film at -2% strain: the number n changes"], "method": "Plane-wave PAW DFT in our DFT code, with static nuclei, in a neutral periodic cell of 48 formula units, Ga40Zn4Si4N48. Structures were searched with the learned potential PET-MAD, which also proposed the steps, and relaxed on r²SCAN+rVV10's forces at the k-point (¼, ¼, ¼). Values in r²SCAN, PBEsol and LDA are each relaxed again in that functional, on its own lattice, and HSE06's are single points on the r²SCAN+rVV10 structures. Energies, gaps and charges are taken on four k-points that include Γ, after a search for lower electronic states, which also tries spin in the main method, and in the others if the gap is narrow. A gap is between the last filled and the first empty level there, a defect's included. The smooth cutoff is centred at 570 eV, or 510 eV in HSE06. The film is a bulk cell with no surfaces, whose plane is held at this strain from the same composition's stress-free wurtzite phase (positive is tensile). Its height is free. The cations are in one fixed quasi-random arrangement. Coordinations are Hoppe's effective ones, with their weighted bond lengths. The dopants' and vacancies' sites aren't searched again in the reversed state, so it can differ in energy. Uniform reversal is a climbing elastic band on which the columns of atoms along c are held in step. The atoms are otherwise free. A barrier is its top over the starting state. That top wasn't tested for a second unstable direction, so a lower way may lie beside it. The polarisation is half the charge that a reversal moves along c, by Berry phases. Those phases, and the images' and the reversed state's energies, are at (¼, ¼, ¼). The steepest slope is the field along c at which the band's own path would run downhill throughout. Nothing is relaxed in a field, so it only estimates the intrinsic coercive field. Real films switch by nuclei and moving walls, at lower fields. The free path holds no atoms, and its barrier depends on the cell's size. It was searched with PET-MAD, on which its way between the saddles rests. The other methods have only the saddle that is highest in the main one.", "known_errors": ["The checks against measurements give mean differences, for r²SCAN+rVV10 unless another method is named. Our marks were set beforehand. A value's is in brackets, and changes between compositions or stresses have to be within 50% of their size, with 80% going the right way.", "The polarisation, against the remanent one of AlScN, AlBN, AlYN, AlGdN, GaScN and ZnMgO films: 7% off on 15 values (mark 10%); the changes are 37% off; 6 of 6 go the right way. This met our marks.", "The steepest slope of a uniform reversal's energy against its polarisation, in stress-free cells, against alloy films' coercive fields: 4.0 times as large on 9 values (mark 50%). This missed our marks. In clamped AlScN it's 6 times. Films switch by nuclei and moving walls.", "That slope's relative changes, against those of coercive fields: the changes are 39% off; 12 of 14 go the right way. This met our marks.", "Barriers have no measured values. Other dopants weren't checked, nor the effects of vacancies.", "VASP's r²SCAN+rVV10 differs by 1% on 6 barriers (of 228 meV per formula unit on average).", "In undoped crystals, on 24 barriers (of 409 meV per formula unit on average), the differences from the RPA are 3% for r²SCAN+rVV10, 4% for r²SCAN, 8% for PBEsol, 4% for LDA and 2% for HSE06.", "The free path is searched twice, the second time harder, and the lower sound one is kept. ", "Our DFT code warns that the Berry phases' mesh is coarse, but 2×2×4 k-points changed 7 polarisations by 0.2% at most.", "Another quasi-random arrangement of the dopants changed 12 uniform barriers by 4% on average, and 19 meV per formula unit at most."], "starting_state": {"r²SCAN+rVV10": {"a_A": 3.099, "c_A": 5.21, "c_over_a": 1.681, "mean_u": 0.3713, "least_and_most_buckling_of_a_column_A": [0.61, 0.75], "volume_per_cation_site_A3": 21.67, "by_element": {"Ga": {"coordination": 3.9, "bond_A": 1.919, "bader_charge_e": 1.68}, "Zn": {"coordination": 4.0, "bond_A": 1.987, "bader_charge_e": 1.12}, "Si": {"coordination": 4.0, "bond_A": 1.767, "bader_charge_e": 3.15}, "N": {"coordination": 3.8, "bond_A": 1.904, "bader_charge_e": -1.75}}, "mean_stress_in_the_plane_GPa": -9.6}, "gap_eV": {"r²SCAN+rVV10": 2.03, "HSE06": 2.98}}, "uniform_reversal": {"by the layered hexagonal structure": {"motion": "Each buckled layer flattens, and buckles the other way.", "barrier_meV_per_formula_unit": {"r²SCAN+rVV10": 653.2, "r²SCAN": 637.3, "PBEsol": 616.6, "LDA": 648.8, "HSE06": 651.8}, "polarisation_uC_per_cm2": {"r²SCAN+rVV10": 144.2, "r²SCAN": 143.3, "PBEsol": 143.7, "LDA": 146.9}, "steepest_slope_as_a_field_there_and_back_MV_per_cm": {"r²SCAN+rVV10": [52.3, 53.0], "r²SCAN": [51.3, 53.5], "PBEsol": [50.4, 51.5], "LDA": [53.7, 55.6]}, "reversed_state's_energy_meV_per_formula_unit": {"r²SCAN+rVV10": 0.9, "r²SCAN": 0.9, "PBEsol": 0.8, "LDA": 0.8}, "r²SCAN+rVV10": {"anions'_mean_travel_against_the_cations_A": 1.341, "effective_charge_of_an_anion_over_that_travel_e": -2.91, "images": {"charge_switched_uC_per_cm2": [0.0, 0.9, 7.1, 25.7, 55.6, 95.9, 147.8, 198.3, 239.0, 268.7, 284.0, 287.9, 288.4], "energy_meV_per_formula_unit": [0.0, 2.8, 26.9, 133.4, 342.9, 559.9, 653.7, 555.8, 322.3, 109.5, 21.7, 2.9, 0.9], "largest_force_left_eV_per_A": 0.07}}, "top": {"r²SCAN+rVV10": {"a_A": 3.099, "c_A": 5.299, "c_over_a": 1.71, "mean_u": 0.5053, "least_and_most_buckling_of_a_column_A": [-0.03, -0.01], "volume_per_cation_site_A3": 22.04, "by_element": {"Ga": {"coordination": 3.2, "bond_A": 1.835, "bader_charge_e": 1.68}, "Zn": {"coordination": 3.0, "bond_A": 1.869, "bader_charge_e": 1.08}, "Si": {"coordination": 3.3, "bond_A": 1.703, "bader_charge_e": 3.15}, "N": {"coordination": 3.1, "bond_A": 1.822, "bader_charge_e": -1.75}}, "mean_stress_in_the_plane_GPa": -25.3}, "gap_eV": {"r²SCAN+rVV10": 2.11, "HSE06": 2.95}}}}, "lowest_free_path_found": {"search": "PET-MAD relaxed 10 paths, towards 1 reversed state. The one that was kept, by its r²SCAN+rVV10 top, began as the route by the layered hexagonal structure, taken by single columns. It has 19 high summits in PET-MAD, of which r²SCAN+rVV10 refined 1.", "barrier_meV_per_formula_unit": {"r²SCAN+rVV10": 118.0, "r²SCAN": 110.7, "PBEsol": 110.7, "LDA": 119.4, "HSE06": 107.6}, "r²SCAN+rVV10": {"barrier_eV_per_cell": 5.66, "barrier_over_the_lowest_uniform_one": 0.18, "columns_at_the_top": {"under a fifth of the way": 13, "on their way": 1, "over four fifths of the way": 10}}, "top": {"r²SCAN+rVV10": {"a_A": 3.099, "c_A": 5.328, "c_over_a": 1.719, "mean_u": 0.4807, "least_and_most_buckling_of_a_column_A": [-0.79, 0.8], "volume_per_cation_site_A3": 22.16, "by_element": {"Ga": {"coordination": 3.9, "bond_A": 1.914, "bader_charge_e": 1.68}, "Zn": {"coordination": 3.8, "bond_A": 1.976, "bader_charge_e": 1.12}, "Si": {"coordination": 4.0, "bond_A": 1.756, "bader_charge_e": 3.17}, "N": {"coordination": 3.8, "bond_A": 1.896, "bader_charge_e": -1.76}}, "mean_stress_in_the_plane_GPa": -11.1}, "gap_eV": {"r²SCAN+rVV10": 2.06, "HSE06": 3.01}}}, "changes": {"from": "GaN with Zn on 8.33% of the cation sites and Si on 8.33% of the cation sites, as a (0001) film at 0% biaxial strain", "the barrier to uniform reversal by the layered hexagonal structure, in meV per formula unit": {"r²SCAN+rVV10": 99.4, "r²SCAN": 89.0, "PBEsol": 93.0, "LDA": 101.0, "HSE06": 93.3, "methods_agree_on_the_sign": "yes"}, "the barrier on the lowest free path found, in meV per formula unit": {"r²SCAN+rVV10": 8.7, "r²SCAN": 7.9, "PBEsol": 8.0, "LDA": 9.0, "HSE06": 7.6, "methods_agree_on_the_sign": "yes"}, "the polarisation that reverses by the layered hexagonal structure, in μC/cm²": {"r²SCAN+rVV10": 8.5, "r²SCAN": 8.3, "PBEsol": 8.4, "LDA": 8.8, "methods_agree_on_the_sign": "yes"}}, "r²SCAN+rVV10_structure_at_the_top_by_the_layered_hexagonal_structure": {"cell_A": [[9.297, 0.0, 0.0], [0.0, 10.735, 0.0], [0.0, 0.0, 10.599]], "fractional_positions": {"Ga": "0.0012 0.0034 0.9776; 0.1688 0.2494 0.9733; 0.9996 0.1662 0.2217; 0.1716 0.4194 0.2121; 0.0044 0.9967 0.4808; 0.1674 0.2552 0.4537; 0.9989 0.1658 0.7186; 0.1639 0.4114 0.7062; 0.9961 0.4977 0.9686; 0.1641 0.7490 0.9636; 0.0028 0.6653 0.2164; 0.1695 0.9113 0.2191; 0.0078 0.5052 0.4547; 0.1690 0.7481 0.4947; 0.9983 0.6670 0.7223; 0.1679 0.9214 0.7560; 0.3366 0.0036 0.9989; 0.4951 0.2470 0.9246; 0.3428 0.1684 0.2528; 0.5020 0.4225 0.1870; 0.4979 0.2594 0.4956; 0.3298 0.1557 0.6828; 0.3333 0.4998 0.9156; 0.5049 0.7522 0.9490; 0.5020 0.9073 0.2218; 0.4891 0.7481 0.4739; 0.5006 0.9219 0.7121; 0.8328 0.2546 0.9620; 0.6645 0.1720 0.1991; 0.6645 0.0035 0.4457; 0.8324 0.2417 0.4638; 0.6684 0.1619 0.7153; 0.8362 0.4177 0.6780; 0.6706 0.5006 0.9368; 0.8287 0.7421 0.9851; 0.8274 0.9152 0.1893; 0.6571 0.4960 0.4763; 0.8372 0.7589 0.4507; 0.6713 0.6741 0.6768; 0.8279 0.9172 0.7530", "Zn": "0.3307 0.9916 0.4562; 0.5054 0.4178 0.7301; 0.3351 0.6740 0.7522; 0.6577 0.0027 0.9761", "Si": "0.3404 0.6607 0.1837; 0.3335 0.5051 0.5036; 0.8310 0.4169 0.2532; 0.6634 0.6602 0.2504", "N": "0.0015 0.9937 0.2037; 0.1700 0.2544 0.2426; 0.0022 0.1625 0.4416; 0.1792 0.4256 0.4829; 0.9944 0.0049 0.7600; 0.1643 0.2443 0.6899; 0.9978 0.1734 0.0040; 0.1633 0.4165 0.9386; 0.9923 0.4909 0.2371; 0.1862 0.7417 0.2039; 0.0050 0.6734 0.4349; 0.1667 0.9133 0.5194; 0.0001 0.5033 0.6920; 0.1580 0.7498 0.7603; 0.0005 0.6621 0.0092; 0.1703 0.9185 0.9615; 0.3330 0.0018 0.2095; 0.5023 0.2580 0.2156; 0.3363 0.1672 0.4627; 0.4798 0.4265 0.4588; 0.3396 0.0019 0.7511; 0.4952 0.2458 0.7104; 0.3351 0.1711 0.9787; 0.4998 0.4176 0.9610; 0.3350 0.5101 0.2214; 0.5006 0.7259 0.2246; 0.3269 0.6534 0.4541; 0.5023 0.9079 0.4260; 0.3305 0.5038 0.7037; 0.5031 0.7530 0.7047; 0.3372 0.6605 0.9866; 0.4976 0.9068 0.0133; 0.6691 0.0063 0.2341; 0.8299 0.2627 0.2267; 0.6616 0.1697 0.4877; 0.8332 0.4162 0.4418; 0.6711 0.9947 0.6925; 0.8354 0.2539 0.7047; 0.6698 0.1694 0.9316; 0.8280 0.4198 0.9954; 0.6768 0.5028 0.2355; 0.8164 0.7427 0.2237; 0.6664 0.6664 0.4448; 0.8346 0.9228 0.4641; 0.6711 0.5051 0.6839; 0.8347 0.7520 0.7173; 0.6609 0.6598 0.9884; 0.8329 0.9115 0.9833"}}, "run_times": ["one route's r²SCAN+rVV10 relaxations and elastic bands in our DFT code, with starts and steps from PET-MAD (96 atoms): 1,216 s on 8 vCPUs (AMD EPYC 9755).", "a search for paths with PET-MAD, and its r²SCAN+rVV10 saddles in our DFT code, 2 runs (96 atoms): 3,030 to 4,995 s each on 16 vCPUs (AMD EPYC 9755, Intel Xeon 6975P-C).", "r²SCAN+rVV10 single points in our DFT code, with a search for lower electronic states and Bader charges (96 atoms): 455 s on 8 vCPUs (AMD EPYC 9755).", "the phases, bands and saddle relaxed again in r²SCAN, in our DFT code, with steps from PET-MAD (96 atoms): 926 s on 8 vCPUs (AMD EPYC 9755).", "r²SCAN single points in our DFT code, with a search for lower electronic states (96 atoms): 114 s on 8 vCPUs (AMD EPYC 9755).", "the phases, bands and saddle relaxed again in PBEsol, in our DFT code, with steps from PET-MAD (96 atoms): 654 s on 8 vCPUs (AMD EPYC 9755).", "PBEsol single points in our DFT code, with a search for lower electronic states (96 atoms): 59 s on 8 vCPUs (AMD EPYC 9755).", "the phases, bands and saddle relaxed again in LDA, in our DFT code, with steps from PET-MAD (96 atoms): 735 s on 8 vCPUs (AMD EPYC 9755).", "LDA single points in our DFT code, with a search for lower electronic states (96 atoms): 83 s on 8 vCPUs (AMD EPYC 9755).", "HSE06 single points in our DFT code, with a search for lower electronic states (96 atoms): 29 s on one H100.", "r²SCAN+rVV10 single points in our DFT code, with a search for lower electronic states and Berry phases (96 atoms): 214 s on 8 vCPUs (AMD EPYC 9755).", "r²SCAN single points in our DFT code, with a search for lower electronic states and Berry phases (96 atoms): 366 s on 8 vCPUs (AMD EPYC 9755).", "PBEsol single points in our DFT code, with a search for lower electronic states and Berry phases (96 atoms): 245 s on 8 vCPUs (AMD EPYC 9755).", "LDA single points in our DFT code, with a search for lower electronic states and Berry phases (96 atoms): 167 s on 8 vCPUs (AMD EPYC 9755)."]}